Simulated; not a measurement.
{"formula": "ErMo(CN)8·4H2O", "space_group": "P4/nmm", "property": "relaxed structure and formation energy", "method": {"name": "r²SCAN+rVV10", "program": "our DFT code", "known_error": "On molecular and organic crystals with hydrogen in our tests, none with a Hubbard U, it put 14 formation energies 0.1 eV per atom below their measured enthalpies, and made volumes 5% too small, on average. Its competing phases and elements may have used any of our builds. Put on one zero, their energies agreed within 0.13 meV per atom in nine of ten, but about one magnetic run in fifty ended in another state."}, "notes": ["The hull is built from a list of measured and predicted phases of these elements, in the same method. Most of those were relaxed by a learned potential and then loosely by DFT, which in a few left the potential's cell as it was.", "The formation energy leaves out zero-point energy, which matters with so much hydrogen.", "A label such as C1 counts that element's sites, in the structure's order.", "Our list of phases has no other structure of this formula, so none was compared.", "Er is calculated as trivalent, with its 4f electrons held in the core, so their moment and levels are left out. Its PAW file is pslibrary's, regenerated with an added f projector that was set by agreement with VASP.", "Holding 4f in the core leaves false steps in formation energy from one lanthanide to the next. In our tests against measurement, and relative to La₂O₃, the sesquioxides in plain r²SCAN are bound too weakly by 0.4 eV for each Pr, 0.25 for Nd and 0.1 for Sm, and too strongly by up to 0.1 for Tb to Er and 0.2 for Tm. Gd's and Lu's, with 4f in the valence, are 0.15 and 0.2 too weak on that scale. The steps are smaller in alloys. The energy above the hull mostly cancels these steps. A frozen 4f shell overstates the lanthanides' contraction. In our r²SCAN tests against measured cells, insulators' volumes were typically 2% too large with Pr or Nd and 1 to 2% too small with Dy to Tm, against 0.5% too large with Y, La or Lu.", "Without a U, the gap in r²SCAN+rVV10 of a compound with moments on an open d shell can be several times too narrow.", "r²SCAN+rVV10 can choose the wrong magnetic order, or give one to a crystal that really has none."], "values": {"formation_energy_eV_per_atom": -0.378, "energy_above_hull_meV_per_atom": 380, "band_gap_eV": 1.34, "gap_is_direct": false, "least_direct_gap_eV": 1.39, "density_g_per_cm3": 2.18, "volume_Å3_per_atom": 13.8, "magnetic_order_without_4f_moments": "antiferromagnetic", "kind_of_order_is_decided_in_this_method": true, "net_moment_without_4f_moments_μB_per_formula_unit": 0.0, "dimensions_of_bonding": 2, "is_polar": false, "nearest_neighbours_Å": {"O–H": 0.98, "C–N": 1.16, "Mo–C": 2.14, "Er–O": 2.33}, "neighbours": {"Er": "4 O at 2.33 Å and 4 N at 2.40 Å [ErO₄N₄ square antiprism]", "Mo": "8 C (4 at 2.14 and 4 at 2.15 Å) [MoC₈ triangular dodecahedron]", "C1 and C2": "1 N at 1.16 Å and 1 Mo at 2.14 to 2.15 Å (N–C–Mo 177 to 179°)", "O": "2 H at 0.98 Å (107° apart) and 1 Er at 2.33 Å", "N1": "1 C at 1.16 Å and 1 Er at 2.40 Å", "N2": "1 C at 1.16 Å", "H": "1 O at 0.98 Å, facing 1 N at 1.83 Å (O–H···N 166°)"}, "lowest_mixture_of_other_formulas": [{"formula": "C3H6N6", "space_group": "P2_1/c", "share_of_atoms": 0.667, "formation_energy_eV_per_atom": -0.23}, {"formula": "Er2MoO6", "space_group": "C2/c", "share_of_atoms": 0.15, "formation_energy_eV_per_atom": -3.312, "structure_is_from": "the Materials Project"}, {"formula": "C", "share_of_atoms": 0.133}, {"formula": "MoO2", "space_group": "P2_1/c", "share_of_atoms": 0.05, "formation_energy_eV_per_atom": -2.156, "structure_is_from": "the Materials Project"}], "energy_above_that_mixture_meV_per_atom": 380}, "structure": {"origin_choice": 2, "cell": {"a": 10.398, "c": 7.657}, "sites": [["Er", "2c", 0.25, 0.25, 0.2926], ["Mo", "2a", 0.75, 0.25, 0], ["C", "8i", 0.25, 0.5526, 0.0802], ["C", "8i", 0.25, 0.6295, 0.7723], ["O", "8j", 0.1147, 0.1147, 0.4508], ["N", "8i", 0.25, 0.0524, 0.1298], ["N", "8i", 0.25, 0.5661, 0.6482], ["H", "16k", 0.0432, 0.1501, 0.5186]], "relaxed_in": "r²SCAN+rVV10", "before_relaxation": {"source": "a measured one from the Crystallography Open Database", "space_group": "P4/nmm", "origin_choice": 2, "cell": {"a": 10.466, "c": 7.76}, "sites": [["Er", "2c", 0.25, 0.25, 0.2891], ["Mo", "2a", 0.75, 0.25, 0], ["C", "8i", 0.25, 0.553, 0.0808], ["C", "8i", 0.25, 0.6301, 0.7744], ["O", "8j", 0.1155, 0.1155, 0.4515], ["N", "8i", 0.25, 0.0513, 0.1303], ["N", "8i", 0.25, 0.5666, 0.6533], ["H", "16k", 0.0501, 0.158, 0.509]]}}, "measured": ["Measured at 173 K: a = 10.466 Å and c = 7.760 Å (Inorganic Chemistry, 2012; COD 4329417). The relaxed volume is 2.6% smaller. In the measured cell, the relaxed fractional coordinates put every atom but H within 0.04 Å of its measured place, and every H within 0.14 Å. A measured place of H is often rough, above all where it was found with X-rays, which hardly see H and put it too near the atom that it is bonded to."], "notes_on_the_results": {"notes": ["DFT reaches this structure both by itself and after a learned potential has taken the relaxation's first steps. No distortion of lower symmetry was looked for, except any that an order of spins or orbitals brings, so the crystal may be unstable against one.", "The strongest bonds, judged by their lengths, form layers, and the shortest contact between those is N–H at 1.83 Å. Between atoms other than H it is O–N at 2.79 Å.", "The formation energy is relative to hcp Er (taken without spin, though weak 5d moments would lower that metal by about 20 meV per atom in r²SCAN with 4f frozen), bcc Mo, graphite, O₂ molecules, N₂ molecules and H₂ molecules.", "The band gap is indirect, from A to X. The least direct gap lies at X."]}, "run_times": {"relaxation_and_ground_state": ["The learned potential PET-OMat, first guess at the structure, which DFT may not use (60 atoms): 18 s on 4 vCPUs (AMD EPYC).", "Our DFT code, r²SCAN+rVV10 single point, 11 runs: from 9 s (60 atoms, 16 k-points, light settings) to 41 s (120 atoms, 8 k-points, spin-polarised, light settings) on 16 vCPUs (AMD EPYC), summing to 4.3 min.", "Our DFT code, r²SCAN+rVV10 relaxation, 5 runs (60 atoms, spin-polarised): from 19 s (3×3×3 k-mesh, 2 steps) to 51 s (24 k-points, 8 steps) on 16 vCPUs (AMD EPYC), summing to 2.9 min.", "Our DFT code, r²SCAN+rVV10 single point with band energies, 2 runs (60 atoms, 54 k-points, spin-polarised): 89 s (bands at 31 k-points) and 1.7 min (bands at 32 k-points) on 16 vCPUs (AMD EPYC).", "Together these used 2.8 vCPU-hours."]}}